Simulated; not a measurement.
{"formula": "LiAsSe2", "space_group": "Cc", "property": "point defect", "of": {"defect": "N on Se's site", "site": ["Se", "4a", 0.2574, 0.2869, 0.2768]}, "method": {"name": "HSE06 supercell at one k-point, with the atoms held where r²SCAN left them after a search in PBEsol, and corrected for its size", "program": "VASP 6.6.1, with our DFT code for the band gap and the permittivities, and pydefect 0.10.1 for the correction", "known_error": "Only two deep acceptors' levels were checked, which were 0.06 and 0.13 eV deeper than measured; it binds localised holes less deeply than our study in r²SCAN, by up to 2 eV in the widest gaps."}, "notes": ["Only the nearest neighbours are listed, so longer bonds may be left out."], "caution": "Some of these results are doubtful; see the notes after them.", "structure": {"cell": {"a": 12.48, "b": 5.612, "c": 5.637, "beta": 112.72}, "sites": [["Li", "4a", 0, 0.2323, 0], ["As", "4a", 0.2155, 0.283, 0.6711], ["Se", "4a", 0.0136, 0.2634, 0.5193], ["Se", "4a", 0.2574, 0.2869, 0.2768]], "relaxed_in": "r²SCAN", "starting_structure": "a measured one from the Crystallography Open Database"}, "values": {"host_band_gap_eV": 1.28, "stable_charges": [1, -1], "transition_levels": [{"charges": "+1/-1", "above_valence_band_eV": 0.51, "below_conduction_band_eV": 0.78}]}, "ground_state": {"method": "r²SCAN", "program": "our DFT code", "energy_above_hull_meV_per_atom": 0, "magnetic_order": "none"}, "notes_on_the_results": {"notes": ["Charges from +1 to −1 were calculated, in a supercell of 48 atoms whose images lie 10.7 Å apart. There, at one mean-value k-point, away from Γ, VASP relaxed ten defect structures with PBEsol, and then, with r²SCAN, the best at each charge that the defect held. A relaxation stops, often at its first step in the second functional, once it is predicted to gain under 4 meV more in the first or 8 meV in the second, and that gain is counted. One that runs out of steps may have up to 50 meV left. The size correction (after Kumagai and Oba) uses a static permittivity of 10.9 to 18.7 by axis. Of two sites it is on the one that is lowest at a charge of −1, by 0.37 eV in PBEsol. Its other charges were started only there, and on another site its levels may differ.", "VASP then ran HSE06 on four of the defect's structures and on the perfect cell, with the atoms held. Those are the states that were stable in r²SCAN or might become so, and the hybrid hasn't tested any other charge. The valence-band top is the perfect cell's highest level, moved by r²SCAN's step from its k-point to the true top, and the gap of 1.3 eV is HSE06's by our DFT code.", "As the Fermi level rises through the gap, the defect's charge goes from +1 to −1. (+1/−1) lies 0.51 eV above the valence-band top and 0.78 eV below the conduction-band bottom. It takes more than one electron at once (negative U), and there the charge 0 lies 0.10 eV higher.", "Counting from the valence-band top, the study from r²SCAN's energies, in the same gap, has (+1/0) unsettled at 0.16 eV; (0/−1) at 0.47 eV. That study's energy at a charge of 0 isn't plain r²SCAN's, whose self-interaction tends to spread a carrier. The trapped hole's energy is taken from its orbital, as calculated in the same structure without that carrier.", "At a charge of −1, it has 2 As at 1.81 to 1.84 Å and 2 Li at 2.21 to 2.65 Å, where Se had 2 As at 2.48 Å and 2 Li at 2.80 to 3.00 Å, and lies 0.5 Å off the site, and one Li atom has moved 0.8 Å towards the defect's site. At a charge of +1, it has 2 As at 1.83 Å and 2 Li at 2.18 Å, where Se had 2 As at 2.48 Å and 2 Li at 2.80 to 3.00 Å (of which 1 As is now 3.49 Å away), and lies 0.7 Å off the site, and one Se atom has moved 1.5 Å off its site, and two Se have formed a bond of 2.37 Å.", "With self-interaction taken out, the study in r²SCAN traps a hole 0.47 eV from the valence-band top, at a charge of 0. Methods can differ by half an eV or more on such a carrier, even on one structure.", "The remaining notes are on the crystal's structure and ground state.", "Learned potentials relaxed some other structures of this formula and put them higher, and DFT didn't calculate them, so one may still be lower.", "At its size, the gap in r²SCAN is typically 20 to 40% too narrow, by our tests, and can be under half the real one."]}, "run_times": {"this_property": ["Our DFT code, r²SCAN single point (8 atoms, 48 k-points): 11 s on 4 vCPUs (AMD EPYC).", "Our DFT code, HSE06 single point with band energies (8 atoms, 100 k-points, bands at 3 k-points): 2.2 min on 16 vCPUs (AMD EPYC).", "Our DFT code, r²SCAN single point with band energies (8 atoms, 5×5×5 k-mesh, bands at 4 k-points): 14 s on 4 vCPUs (AMD EPYC).", "Our DFT code, r²SCAN DFPT Γ-point phonons, permittivity and Born charges with their ground state (8 atoms, 128 k-points, 432-point k-mesh for the density and further k-points of its own for the field's response): 2.6 min on 16 vCPUs (AMD EPYC).", "pydefect, finite-size charge corrections, 16 runs: 2 to 4 s each on 4 vCPUs (AMD EPYC), summing to 52 s.", "Its runs, timed or not, include those on the perfect crystal, and the semilocal search for the defect's structures."]}}